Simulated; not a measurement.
{"formula": "EuAg4Sb2", "space_group": "R-3m", "property": "orbital make-up of the electronic states", "method": {"name": "r²SCAN, with Löwdin's projections of the states", "program": "our DFT code", "known_error": "In our tests on 61 crystals, our DFT code and VASP agreed within 0.05 eV on a centre and 1 point on a share nine times in ten, but another choice of orbitals often changes a share by 10 to 60% of itself, and typically moves a centre by 0.1 eV, or by 0.3 for an early metal's d and 0.7 for a metal's p."}, "notes": ["Our DFT code projects the states on free atoms' orbitals, made orthogonal by Löwdin's method, and our own script averages over energy, so counts and shares are approximate.", "A shell's centre is the mean energy of the middle 80% of its filled states, over all its element's atoms, and its marks are the means around their 10% and 90% points. Its count includes its share of the bonds, so a formally empty shell has one too.", "Energies are from the Fermi level, and states are counted down to −12 eV, or −17 for Eu 5d, Sb 5s and Sb 5p. A shell may have gaps between its marks, so its centre is a mean and needn't be a level. Weight in a distant band can pull a mark far out, and the centre too.", "Densities of states are of both spins, and are converged to about 5%, except beside narrow peaks and in dips. Those at the Fermi level are averaged over about 0.1 eV, so beside a steep edge they take in its tail.", "The rest of the states lies in shells that aren't named, such as most elements' outer s, or in no orbital, as between the atoms. Most metals' empty p shells aren't projected on, so their neighbours' counts and shares take in part of that weight.", "The d shell of Eu is wide enough to take in part of the neighbours' states, so its weight in the filled states and at the Fermi level can be too high.", "These states are calculated without spin–orbit coupling, which would split Eu 4f and Sb 5p.", "The remaining notes are on the crystal's structure and ground state.", "r²SCAN puts Eu's filled 4f levels too high, which narrows the gap of a compound of divalent Eu or closes it, and its volume can be 5% too small.", "r²SCAN can choose the wrong magnetic order in a metal."], "values": {"filled_shells": {"Eu 5d": {"electrons_per_atom": 1.7, "centre_eV": null, "lower_mark_eV": null, "upper_mark_eV": -0.7}, "Eu 4f": {"electrons_per_atom": 6.9, "centre_eV": -0.35, "lower_mark_eV": -0.5, "upper_mark_eV": -0.3}, "Ag 4d": {"electrons_per_atom": 9.9, "centre_eV": -5.13, "lower_mark_eV": -6.1, "upper_mark_eV": -4.0}, "Sb 5s": {"electrons_per_atom": 1.6, "centre_eV": -9.9, "lower_mark_eV": -10.6, "upper_mark_eV": -5.1}, "Sb 5p": {"electrons_per_atom": 3.9, "centre_eV": -3.04, "lower_mark_eV": -6.0, "upper_mark_eV": -1.0}}, "states_at_the_fermi_level_per_eV_per_atom": 0.24, "mean_states_per_eV_per_atom_in_ranges_from_the_fermi_level": {"−1.5 to 0 eV": 0.93, "−0.3 to 0 eV": 0.82, "0 to 0.3 eV": 0.2, "0 to 1.5 eV": 0.25}, "shares_at_the_fermi_level_percent": {"Eu 4f": 32, "Sb 5p": 22, "Eu 5d": 18, "Ag 4d": 5, "Sb 5s": 2, "the rest": 22}, "states_at_the_fermi_level_per_eV_per_atom_of_its_element": {"Eu 5d": 0.3, "Eu 4f": 0.55, "Ag 4d": 0.021, "Sb 5s": 0.013, "Sb 5p": 0.18}}, "structure": {"cell": {"a": 4.72, "c": 24.763}, "sites": [["Eu", "3a", 0, 0, 0], ["Ag", "6c", 0, 0, 0.1439], ["Ag", "6c", 0, 0, 0.435], ["Sb", "6c", 0, 0, 0.2585]], "relaxed_in": "r²SCAN", "starting_structure": "a measured one from the Crystallography Open Database"}, "ground_state": {"method": "r²SCAN", "program": "our DFT code", "energy_above_hull_meV_per_atom": 4, "magnetic_order": "ferromagnetic"}, "notes_on_the_results": {"notes": ["Part of Eu 5d lies far down, among the s bands, which pull its lower mark down to −9.6 eV, and can pull its centre too, which comes out at −3.47 eV, so neither is given as a value.", "Within 1.5 eV of the Fermi level the density of states, per eV and atom and averaged over about 0.1 eV, is highest (4.36) at −0.35 eV. It stays above half of that from −0.47 to −0.23 eV. Within 1.5 eV of the Fermi level it is lowest (0.16) at +0.60 eV.", "The remaining notes are on the crystal's structure and ground state.", "Spin–orbit coupling takes the ground state's density of states at the Fermi level from 0.24 to 0.29 per eV per atom."]}, "run_times": {"this_property": ["Our DFT code, r²SCAN single point with density of states (7 atoms, 9×9×9 k-mesh, 16×16×16 k-mesh for the density of states, spin-polarised): 50 s on 16 vCPUs (AMD EPYC)."]}}